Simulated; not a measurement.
{"formula": "MgCrSiO5", "space_group": "C2/c", "property": "electric field gradients and quadrupole couplings", "method": {"name": "r²SCAN+U (U = 1 eV on Cr)", "program": "dft", "known_error": "In our tests on 74 crystals, none a known magnet or with a U, 83 quadrupole couplings lay typically 10% from the measured ones, but small ones can be far off, and in four salts with nearly degenerate d orbitals Fe's Mössbauer splittings were mostly 1.6 to 3 times too large."}, "notes": ["The gradients are for atoms at rest. Vzz is the tensor's principal value of largest size. A coupling is the size of eQVzz/h, for the isotope's tabulated quadrupole moment Q (Stone, IAEA, INDC(NDS)-0833, 2021). A site's number counts its element's sites in the structure's order.", "The gradients are those of the magnetic state, whose order, uneven filling of the orbitals or slight distortion can give a site a gradient or an asymmetry that the structure's symmetry forbids. Where it makes a site's atoms differ, the largest is given. An NQR line leaves out the hyperfine field of that order, which would split it.", "The remaining notes are on the crystal's structure and ground state.", "r²SCAN+U can choose the wrong magnetic order, or give one to a crystal that really has none."], "caution": "Some of these results are doubtful; see the notes after them.", "structure": {"cell": {"a": 6.296, "b": 8.314, "c": 6.816, "beta": 114.25}, "sites": [["Mg", "4e", 0, 0.3288, 0.25], ["Cr", "4a", 0, 0, 0], ["Si", "4e", 0, 0.6787, 0.25], ["O", "4e", 0, 0.0837, 0.25], ["O", "8f", 0.1219, 0.2124, 0.6275], ["O", "8f", 0.181, 0.4484, 0.9172]], "relaxed_in": "r²SCAN+U (U = 1 eV on Cr)", "starting_structure": "a calculated one from the Alexandria database"}, "values": {"sites": {"Mg": {"Vzz_1e21_V_per_m2": 2.92, "asymmetry": 0.44, "Vzz_axis": "at 90° to its shortest bond (to O)", "isotope": "25Mg", "quadrupole_coupling_size_MHz": 14.1, "highest_NQR_line_MHz": 4.08}, "Cr": {"Vzz_1e21_V_per_m2": 5.43, "asymmetry": 0.82, "isotope": "53Cr", "quadrupole_coupling_size_MHz": 19.7, "highest_NQR_line_MHz": 10.9}, "Si": {"Vzz_1e21_V_per_m2": 1.45, "asymmetry": 0.34}, "O1": {"Vzz_1e21_V_per_m2": -4.19, "asymmetry": 0.65, "isotope": "17O", "quadrupole_coupling_size_MHz": 2.59, "highest_NQR_line_MHz": 0.727}, "O2": {"Vzz_1e21_V_per_m2": 4.85, "asymmetry": 0.66, "isotope": "17O", "quadrupole_coupling_size_MHz": 3.0, "highest_NQR_line_MHz": 0.84}, "O3": {"Vzz_1e21_V_per_m2": 5.29, "asymmetry": 0.4, "isotope": "17O", "quadrupole_coupling_size_MHz": 3.27, "highest_NQR_line_MHz": 0.953}}}, "ground_state": {"method": "r²SCAN+U", "program": "dft", "energy_above_hull_meV_per_atom": 97, "magnetic_order": "antiferromagnetic", "kind_of_order_is_decided_in_this_method": false}, "notes_on_the_results": {"notes": ["Where the asymmetry is near 1, Vzz's sign and axis say little.", "The remaining notes are on the crystal's structure and ground state.", "The magnetic order is undecided, since the lowest states are too close to rank with confidence.", "The gap depends on the order: in r²SCAN+U and on the same k-points, another state, with a net moment of 2.0 μB per formula unit, has a gap that is 0.13 eV narrower.", "The electrons with a U may settle in several states, and this is the lowest that a search found in this cell.", "In our tests on oxides of tetravalent or pentavalent Cr, so narrow a gap in r²SCAN with a U was typically a quarter of HSE06's. So it may be several times too narrow, though the only one that we could set against measurement was too wide."]}, "run_times": {"this_property": ["r²SCAN+U single point with electric field gradients (32 atoms, 144 k-points, spin-polarised): 61 s on 16 vCPUs (AMD EPYC)."]}}